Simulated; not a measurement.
{"material": "amorphous Ti₀.₈Sr₀.₂O₁.₈ on 4H-SiC", "family": "amorphous insulators on GaN and silicon carbide", "design": {"channel": "4H-SiC", "host": "Ti", "guest": "Sr", "share": 0.2, "nitrogen": 0}, "what": "one cell of amorphous Ti₀.₈Sr₀.₂O₁.₈", "formula": "Sr7Ti28O63", "method": "Quenched from the melt with the learned potential PET-MAD, which also gave the vibrations, and relaxed with its cell in r²SCAN (our DFT code). The gap with vibrations is from one snapshot, so its difference from the gap at rest is noisy. A gap is at Γ. It passes over one filled level for every 20 anions, and up to as many empty ones that are spread over fewer than ten atoms. The number of empty levels that are passed over is 0 in r²SCAN, 0 in HSE06, and in dielectric-dependent PBE0 0 at rest and 2 in the snapshot. So those four gaps may not all end on the same level. With no empty level passed over in each, and the same filled ones, the gaps would be 3.54, 4.77, 5.54 and 5.33 eV. Our DFT code is version 0.2.0, and VASP is version 6.6.1, in our patched build r10. PET-MAD gives forces in two ways, as the gradient of its energy and by a quicker direct prediction, which needn't agree with it. This cell was quenched with the gradient, and the glasses in the method's own check against measurements with the direct forces. The optical permittivity is from r²SCAN in VASP.", "check_against_measurements": {"summary": "Barriers for holes were compared with 18 photoemission values from three groups, mostly of simple oxides on GaN. A change of insulator within one group's values was 0.63 eV off, against 1.03 eV for predicting no change, but among the metal oxides alone it was hardly better than predicting no change. Barriers for electrons failed the same check (1.6 eV off, no better than no change), and oxynitrides, the interface's own dipole and the other properties are unchecked.", "properties": {"barrier for holes": {"bar": "missed, with an error in a change of 0.63 eV, where 0.5 was allowed and predicting no change gives 1.03", "least_change_taken_as_resolved": "0.65 eV"}}, "failed": {"barrier for electrons": "an error in a change of 1.63 eV, against a bar of 0.50 and 1.60 for predicting no change"}}, "known_limit": "Against 12 measured cases on GaN and SiC, ten of this method's conduction edges were within about 0.8 eV, as often high as low. MgO's was about 3 eV too low, and that of an oxide of Al and Ti 1.5 eV too high. So a change in the barrier for electrons between insulators was no better than predicting none.", "caveats": ["By our own rule, a cell is partly crystallised if its cations' strongest Bragg peak is over half a perfect crystal's. Glassy ones have 0.15 to 0.4 of it, and some lie between.", "The hybrid's gaps of these glasses can miss those of real films by about 2 eV either way. Silica's is 9.9 eV against a measured 8.9 (Afanas'ev and Stesmans, 2000), and MgO's barriers on GaN are 2.3 eV for holes and 0.1 for electrons, against a measured 1.2 and 2.8 (Supardan and colleagues, 2019)."], "quench_ps": 13.8, "partly_crystallised": false, "density_g_cm3": 3.381, "optical_permittivity_zz": 3.99, "gap_ev": {"r2scan": 3.54, "hse06": 4.768, "dielectric_dependent_pbe0": 5.541, "dielectric_dependent_pbe0_with_vibrations": 5.426}, "cations": {"Sr": {"anions_around": 6.429, "median_bond_angstrom": 2.572}, "Ti": {"anions_around": 5.214, "median_bond_angstrom": 1.918}}, "largest_force_left_ev_angstrom": 0.047, "structure_from_learned_potential": {"lattice_angstrom": [[11.289, 0.0, 0.0], [0.0, 11.289, 0.0], [0.0, 0.0, 11.289]], "sites_fractional": [["Sr", 0.4808, 0.0881, 0.0078], ["O", 0.9867, 0.925, 0.6605], ["O", 0.1085, 0.391, 0.1649], ["O", 0.7199, 0.8853, 0.5938], ["Ti", 0.8922, 0.9109, 0.3572], ["Ti", 0.2547, 0.8899, 0.9476], ["Ti", 0.4286, 0.9869, 0.3011], ["Ti", 0.6735, 0.5139, 0.6562], ["O", 0.3314, 0.0438, 0.4301], ["O", 0.8384, 0.0923, 0.7492], ["O", 0.5531, 0.6769, 0.145], ["Ti", 0.9411, 0.9915, 0.8117], ["O", 0.7684, 0.89, 0.0926], ["O", 0.7239, 0.4476, 0.519], ["O", 0.4773, 0.9138, 0.5998], ["Ti", 0.125, 0.3841, 0.39], ["Ti", 0.1135, 0.3585, 0.0038], ["O", 0.6679, 0.7037, 0.9226], ["Sr", 0.3297, 0.6684, 0.415], ["Ti", 0.4081, 0.7739, 0.1422], ["O", 0.9831, 0.782, 0.016], ["O", 0.8875, 0.599, 0.8988], ["O", 0.7257, 0.2756, 0.8776], ["O", 0.085, 0.6429, 0.2011], ["Ti", 0.5994, 0.8617, 0.4736], ["Sr", 0.8987, 0.4923, 0.1932], ["O", 0.7744, 0.6694, 0.1194], ["O", 0.1069, 0.5563, 0.7907], ["Ti", 0.2077, 0.5438, 0.1726], ["Sr", 0.6918, 0.1149, 0.5847], ["Sr", 0.5825, 0.8356, 0.7777], ["O", 0.8405, 0.846, 0.8284], ["O", 0.7251, 0.4576, 0.0462], ["O", 0.9627, 0.0356, 0.4273], ["Ti", 0.6794, 0.7965, 0.1904], ["Ti", 0.0842, 0.7997, 0.1289], ["O", 0.5339, 0.888, 0.1902], ["Ti", 0.4158, 0.2774, 0.7124], ["O", 0.1296, 0.3188, 0.8147], ["O", 0.7959, 0.0487, 0.2912], ["Ti", 0.9268, 0.5763, 0.7327], ["O", 0.8847, 0.0444, 0.9632], ["O", 0.227, 0.9578, 0.6272], ["O", 0.1621, 0.9419, 0.0671], ["O", 0.9973, 0.8842, 0.2397], ["Ti", 0.1406, 0.8227, 0.6609], ["Ti", 0.2203, 0.1611, 0.8427], ["O", 0.2403, 0.4803, 0.3277], ["O", 0.2732, 0.1808, 0.6816], ["O", 0.2083, 0.4997, 0.9995], ["O", 0.3216, 0.4334, 0.714], ["O", 0.0849, 0.0767, 0.8145], ["Ti", 0.8706, 0.3837, 0.4891], ["O", 0.9966, 0.7116, 0.683], ["Ti", 0.8064, 0.4057, 0.9191], ["Ti", 0.8202, 0.0499, 0.1226], ["O", 0.8784, 0.2337, 0.5305], ["O", 0.3264, 0.8514, 0.2607], ["O", 0.9755, 0.4491, 0.641], ["O", 0.5155, 0.516, 0.9326], ["O", 0.207, 0.7196, 0.574], ["O", 0.3461, 0.6454, 0.8283], ["O", 0.5498, 0.6224, 0.6956], ["O", 0.6974, 0.1261, 0.062], ["O", 0.2245, 0.731, 0.0361], ["Ti", 0.454, 0.5255, 0.7839], ["O", 0.3985, 0.2414, 0.8611], ["Ti", 0.8668, 0.8035, 0.6206], ["Sr", 0.1698, 0.1138, 0.1977], ["O", 0.0778, 0.2287, 0.3608], ["Ti", 0.2073, 0.639, 0.8934], ["O", 0.1907, 0.2177, 0.0053], ["Ti", 0.9124, 0.1758, 0.3301], ["O", 0.9903, 0.4685, 0.4015], ["O", 0.7903, 0.6489, 0.6505], ["O", 0.3911, 0.0968, 0.2007], ["Ti", 0.7422, 0.1185, 0.893], ["O", 0.5648, 0.001, 0.3994], ["O", 0.5255, 0.7373, 0.43], ["Ti", 0.6259, 0.5908, 0.0274], ["O", 0.1638, 0.3598, 0.5443], ["O", 0.7797, 0.4619, 0.7646], ["O", 0.3088, 0.0265, 0.8807], ["O", 0.8375, 0.3215, 0.3294], ["O", 0.6177, 0.0417, 0.8413], ["O", 0.7328, 0.8264, 0.3381], ["O", 0.9507, 0.3702, 0.9817], ["Sr", 0.0784, 0.1287, 0.5806], ["O", 0.9172, 0.7973, 0.4721], ["O", 0.4092, 0.8556, 0.9958], ["Ti", 0.1494, 0.4231, 0.6978], ["O", 0.9496, 0.1517, 0.1737], ["O", 0.345, 0.6251, 0.1937], ["Ti", 0.3697, 0.0331, 0.5839], ["O", 0.5467, 0.3997, 0.7051], ["O", 0.4851, 0.1621, 0.619], ["Ti", 0.8319, 0.7421, 0.9582], ["O", 0.1747, 0.803, 0.827]]}, "structure_after_r2scan": {"lattice_angstrom": [[11.13, -0.298, -0.056], [-0.298, 11.376, -0.068], [-0.056, -0.068, 11.498]], "sites_fractional": [["Sr", 0.4832, 0.1126, 0.0024], ["O", 0.9904, 0.9237, 0.6599], ["O", 0.1003, 0.3959, 0.1741], ["O", 0.7309, 0.8711, 0.5895], ["Ti", 0.8954, 0.9008, 0.3528], ["Ti", 0.2623, 0.9034, 0.955], ["Ti", 0.4375, 0.9825, 0.2952], ["Ti", 0.6758, 0.5067, 0.6508], ["O", 0.3289, 0.0167, 0.4187], ["O", 0.8375, 0.0878, 0.7454], ["O", 0.5494, 0.6803, 0.1266], ["Ti", 0.9393, 0.9898, 0.8074], ["O", 0.7696, 0.8814, 0.0819], ["O", 0.7054, 0.4324, 0.5125], ["O", 0.4953, 0.9159, 0.6021], ["Ti", 0.113, 0.3897, 0.3979], ["Ti", 0.109, 0.3632, 0.0133], ["O", 0.6726, 0.6916, 0.9157], ["Sr", 0.3115, 0.6858, 0.4084], ["Ti", 0.4038, 0.7736, 0.1352], ["O", 0.9916, 0.7745, 0.0194], ["O", 0.8928, 0.5936, 0.8958], ["O", 0.7284, 0.2724, 0.8728], ["O", 0.0901, 0.6478, 0.2064], ["Ti", 0.6076, 0.8577, 0.4684], ["Sr", 0.894, 0.489, 0.1885], ["O", 0.7733, 0.6645, 0.1154], ["O", 0.1235, 0.5616, 0.7909], ["Ti", 0.2034, 0.5434, 0.1811], ["Sr", 0.6703, 0.1089, 0.6031], ["Sr", 0.5904, 0.8296, 0.7773], ["O", 0.8453, 0.8403, 0.8338], ["O", 0.7214, 0.4536, 0.0399], ["O", 0.9649, 0.0313, 0.4205], ["Ti", 0.68, 0.7919, 0.1839], ["Ti", 0.0945, 0.8011, 0.1324], ["O", 0.5393, 0.8812, 0.1969], ["Ti", 0.3987, 0.2869, 0.7082], ["O", 0.1203, 0.3319, 0.8463], ["O", 0.7991, 0.0318, 0.2781], ["Ti", 0.9372, 0.5728, 0.7354], ["O", 0.8878, 0.0425, 0.9574], ["O", 0.234, 0.9814, 0.6415], ["O", 0.1678, 0.9459, 0.0768], ["O", 0.0003, 0.8763, 0.2393], ["Ti", 0.1479, 0.8337, 0.6733], ["Ti", 0.2116, 0.1811, 0.8563], ["O", 0.2297, 0.4902, 0.3376], ["O", 0.2319, 0.2357, 0.6963], ["O", 0.2018, 0.5089, 0.0094], ["O", 0.323, 0.4467, 0.7184], ["O", 0.0804, 0.0829, 0.815], ["Ti", 0.8376, 0.3628, 0.455], ["O", 0.0081, 0.7138, 0.6839], ["Ti", 0.8068, 0.4102, 0.917], ["Ti", 0.8262, 0.0431, 0.112], ["O", 0.8594, 0.2206, 0.5111], ["O", 0.3241, 0.8494, 0.2512], ["O", 0.9854, 0.4379, 0.6689], ["O", 0.5144, 0.5012, 0.9303], ["O", 0.2235, 0.7492, 0.5813], ["O", 0.3654, 0.6518, 0.8415], ["O", 0.5639, 0.6197, 0.6955], ["O", 0.7049, 0.1209, 0.056], ["O", 0.2372, 0.7405, 0.0397], ["Ti", 0.4601, 0.5285, 0.7842], ["O", 0.3921, 0.2492, 0.8547], ["Ti", 0.8766, 0.791, 0.6089], ["Sr", 0.1793, 0.1191, 0.2064], ["O", 0.072, 0.2321, 0.3636], ["Ti", 0.2199, 0.6447, 0.8968], ["O", 0.1912, 0.2264, 0.0189], ["Ti", 0.9075, 0.1611, 0.3251], ["O", 0.9685, 0.4608, 0.4075], ["O", 0.8046, 0.6355, 0.6385], ["O", 0.4049, 0.0949, 0.2007], ["Ti", 0.7473, 0.1187, 0.8898], ["O", 0.571, 0.9996, 0.4038], ["O", 0.5165, 0.7387, 0.4316], ["Ti", 0.625, 0.5857, 0.0222], ["O", 0.1588, 0.3755, 0.5451], ["O", 0.7783, 0.4588, 0.7607], ["O", 0.2978, 0.0461, 0.895], ["O", 0.8183, 0.302, 0.3075], ["O", 0.6157, 0.0436, 0.8363], ["O", 0.7324, 0.8174, 0.3348], ["O", 0.9422, 0.3742, 0.9953], ["Sr", 0.0649, 0.1316, 0.5833], ["O", 0.928, 0.7894, 0.4641], ["O", 0.4169, 0.8771, 0.9996], ["Ti", 0.149, 0.4118, 0.7084], ["O", 0.9568, 0.1435, 0.1729], ["O", 0.3466, 0.6261, 0.1965], ["Ti", 0.3764, 0.0149, 0.5694], ["O", 0.541, 0.3981, 0.7015], ["O", 0.4513, 0.1612, 0.6156], ["Ti", 0.838, 0.7371, 0.9582], ["O", 0.1906, 0.8071, 0.8324]]}, "run_times": ["r²SCAN and HSE06 on the channel's crystal in our DFT code (8 atoms): 8 s on 16 vCPUs (Intel Xeon).", "melt and quench of the insulator on the channel with PET-MAD, 10 runs (278 atoms): 1,322 to 4,256 s each on 16 vCPUs (AMD EPYC).", "r²SCAN relaxation of the stack in our DFT code, 10 runs (374 atoms): 235 to 494 s each on 16 vCPUs (Intel Xeon).", "melt, quench and vibrations of the glass with PET-MAD, on its energy's gradient, 6 runs (98 atoms): 3,254 to 5,744 s each on 4 vCPUs (AMD EPYC).", "r²SCAN relaxation of the glass in our DFT code, 6 runs (98 atoms): 133 to 632 s each on 16 vCPUs (AMD EPYC, Intel Xeon).", "levels of the glass in our DFT code, once with HSE06 and twice with dielectric-dependent PBE0, 6 runs (98 atoms): 265 to 808 s each on 16 vCPUs (AMD EPYC, Intel Xeon)."]}